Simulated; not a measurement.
{"formula": "Ca2Co2Ni15", "space_group": "R-3m", "property": "orbital make-up of the electronic states", "method": {"name": "r²SCAN, with Löwdin's projections of the states", "program": "our DFT code", "known_error": "In our tests on 61 crystals, our DFT code and VASP agreed within 0.05 eV on a centre and 1 point on a share nine times in ten, but another choice of orbitals often changes a share by 10 to 60% of itself, and typically moves a centre by 0.1 eV, or by 0.3 for an early metal's d and 0.7 for a metal's p."}, "notes": ["Our DFT code projects the states on free atoms' orbitals, made orthogonal by Löwdin's method, and our own script averages over energy, so counts and shares are approximate.", "A shell's centre is the mean energy of the middle 80% of its filled states, over all its element's atoms, and its marks are the means around their 10% and 90% points. Its count includes its share of the bonds, so a formally empty shell has one too.", "Energies are from the Fermi level, and states are counted down to −12 eV. A shell may have gaps between its marks, so its centre is a mean and needn't be a level. Weight in a distant band can pull a mark far out, and the centre too.", "Densities of states are of both spins, and are converged to about 5%, except beside narrow peaks and in dips. Those at the Fermi level are averaged over about 0.1 eV, so beside a steep edge they take in its tail.", "The rest of the states lies in shells that aren't named, such as most elements' outer s, or in no orbital, as between the atoms. Most metals' empty p shells aren't projected on, so their neighbours' counts and shares take in part of that weight.", "The empty d shell of Ca is projected on for the shares, and not for the counts.", "The d shell of Ca is wide enough to take in part of the neighbours' states, so its weight at the Fermi level can be too high.", "The remaining notes are on the crystal's structure and ground state.", "r²SCAN puts the magnetic metals Cr, Fe and Co too low in energy beside many of their compounds, so one that has been made can seem unstable, most of all where that element is among its competing phases.", "r²SCAN can give a metal moments that are too large, or that the real one lacks, and can choose the wrong order."], "structure": {"cell": {"a": 8.243, "c": 11.998}, "sites": [["Ca", "6c", 0, 0, 0.344], ["Co", "6c", 0, 0, 0.0924], ["Ni", "9d", 0.5, 0, 0.5], ["Ni", "18f", 0.2923, 0, 0], ["Ni", "18h", 0.164, 0.836, 0.1777]], "relaxed_in": "r²SCAN", "starting_structure": "a calculated one from the Alexandria database"}, "values": {"filled_shells": {"Co 3d": {"electrons_per_atom": 7.7, "centre_eV": -2.98, "lower_mark_eV": -4.9, "upper_mark_eV": -0.9}, "Ni 3d": {"electrons_per_atom": 8.9, "centre_eV": -2.18, "lower_mark_eV": -4.0, "upper_mark_eV": -0.7}}, "states_at_the_fermi_level_per_eV_per_atom": 0.91, "mean_states_per_eV_per_atom_in_ranges_from_the_fermi_level": {"−1.5 to 0 eV": 1.76, "−0.3 to 0 eV": 0.96, "0 to 0.3 eV": 1.03, "0 to 1.5 eV": 0.69}, "shares_at_the_fermi_level_percent": {"Ni 3d": 75, "Co 3d": 13, "Ca 3d": 2, "the rest": 10}, "states_at_the_fermi_level_per_eV_per_atom_of_its_element": {"Ca 3d": 0.15, "Co 3d": 1.12, "Ni 3d": 0.87}}, "ground_state": {"method": "r²SCAN", "program": "our DFT code", "energy_above_hull_meV_per_atom": 22, "magnetic_order": "ferromagnetic"}, "notes_on_the_results": {"notes": ["Within 1.5 eV of the Fermi level the density of states, per eV and atom and averaged over about 0.1 eV, is highest (2.62) at −1.40 eV. Within 1.5 eV of the Fermi level it is lowest (0.37) at +1.25 eV."]}, "run_times": {"this_property": ["Our DFT code, r²SCAN single point with density of states, 2 runs (19 atoms, 6×6×6 k-mesh, 11×11×11 k-mesh for the density of states, spin-polarised): 1.8 min each on 16 vCPUs (AMD EPYC).", "Of these, the runs added for the analysis of the shells (methods run: r²SCAN) used 29 vCPU-minutes.", "Of these, the runs added for the analysis of the Fermi level (methods run: r²SCAN) used 28 vCPU-minutes.", "A calculation may also rest on runs that weren't added for it."]}}